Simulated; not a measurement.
{"formula": "CaZn2N2", "space_group": "P-3m1", "property": "relaxed structure and ground state", "method": {"name": "PBE", "program": "VASP 6.6.1", "in_general": "The crystal is relaxed with density functional theory in VASP, a plane-wave PAW code, using PBE, a GGA functional, with spin. DFT starts from a learned potential's guess (PET-MAD or PET-OMat) where that lies near the starting structure, and from the starting structure too where the guess goes far. A few collinear magnetic orders are tried wherever a moment survives, and the relaxation keeps the starting symmetry unless such an order lowers it. All this is at 0 K, for perfectly ordered crystals, without zero-point energy, spin–orbit coupling, a Hubbard U or long-range dispersion forces. VASP gives the energies, forces and stresses, and our own optimiser moves the atoms and the cell, with the stress corrected for the finite cutoff."}, "values": {"volume_Å3_per_atom": 12.62, "density_g_per_cm3": 5.23, "formation_energy_eV_per_atom": -0.368, "band_gap_eV": 0.65, "least_direct_gap_eV": 0.65, "magnetic_order": "none"}, "structure": {"cell": {"a": 3.473, "c": 6.039}, "sites": [["Ca", "1a", 0, 0, 0], ["Zn", "2d", "1/3", "2/3", 0.3608], ["N", "2d", "1/3", "2/3", 0.7408]], "relaxed_in": "PBE", "starting_structure": "a calculated one from the Materials Project", "before_relaxation": {"space_group": "P-3m1", "cell": {"a": 3.446, "c": 5.99}, "sites": [["Ca", "1a", 0, 0, 0], ["Zn", "2d", "1/3", "2/3", 0.362], ["N", "2d", "1/3", "2/3", 0.7384]]}}, "notes_on_the_results": {"notes": ["Relaxed CaZn₂N₂: space group P-3m1, 5 atoms in the primitive cell, 12.62 Å³ per atom, 5.23 g/cm³", "Neighbours: Ca has 6 N at 2.54 Å and 6 Zn at 2.96 Å [CaN₆ octahedron, angles 86 to 94°]. Zn has 4 N (3 at 2.10 and 1 at 2.30 Å), 3 Zn at 2.62 Å and 3 Ca at 2.96 Å [ZnN₄ tetrahedron]. N has 4 Zn (3 at 2.10 and 1 at 2.30 Å) and 3 Ca at 2.54 Å. The shortest Ca–Ca distance is 3.47 Å.", "Formation energy: −0.368 eV per atom, from fcc Ca (space group Fm-3m), hcp Zn (space group P6_3/mmc) and N₂ molecules.", "Magnetism: no moments survive from a start with parallel spins.", "Band gap (PBE): 0.65 eV, direct, at Γ."]}, "run_times": {"this_calculation": ["VASP, PBE single point, 3 runs (5 atoms): from 14 s (375 k-points) to 19 s (576 k-points) on 16 vCPUs (AMD EPYC), summing to 48 s.", "The learned potential PET-OMat, finite-difference Hessian to precondition DFT's relaxation (5 atoms): 8 s on 4 vCPUs (Intel Xeon).", "VASP, PBE relaxation (5 atoms, 196 k-points, 3 steps): 25 s on 16 vCPUs (AMD EPYC).", "VASP, PBE single point with band energies (5 atoms, 375 k-points, bands at 241 k-points): 39 s on 16 vCPUs (AMD EPYC).", "Together these used 30 vCPU-minutes."]}}